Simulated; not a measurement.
{"formula": "La3Ga2Ge4", "space_group": "C2/m", "property": "Bader charges", "method": {"name": "r²SCAN, with Bader's analysis of the density", "program": "our DFT code", "known_error": "In our tests on over 100 crystals, our DFT code's and VASP's mean charges of an element differed by 0.01 e in the median, and by about 0.3 e at most, in perchlorates, where our DFT code's match a calculation with all the electrons."}, "notes": ["Sites are numbered by element in the order of the structure's list, and are given only where an element's atoms differ by 0.05 e or more.", "A Bader charge is not an oxidation state: in a salt it's usually smaller, and in an alloy it also counts how the atoms share the space.", "Our own script averages the atoms' charges, and gives any maximum of the density on a bond between two like atoms of a non-metal or metalloid to those atoms.", "Electrons between the atoms, as in an electride, count as an atom's unless the density has a maximum there."], "values": {"mean_charges_e": {"La": 1.43, "Ga": -0.42, "Ge": -0.86}, "charges_of_unlike_sites_e": {"Ge1": -0.89, "Ge2": -0.82}, "mean_basin_volumes_Å3": {"La": 23.7, "Ga": 21.5, "Ge": 25.1}}, "structure": {"cell": {"a": 11.679, "b": 4.279, "c": 8.639, "beta": 96.32}, "sites": [["La", "2a", 0, 0, 0], ["La", "4i", 0.3323, 0, 0.3313], ["Ga", "4i", 0.3611, 0, 0.6917], ["Ge", "4i", 0.0323, 0, 0.3637], ["Ge", "4i", 0.2995, 0, 0.964]], "relaxed_in": "r²SCAN", "starting_structure": "a calculated one from the Alexandria database"}, "ground_state": {"method": "r²SCAN", "program": "our DFT code", "energy_above_hull_meV_per_atom": 31, "magnetic_order": "none"}, "run_times": {"this_property": ["Our DFT code, r²SCAN single point with Bader charges (9 atoms, 432 k-points): 19 s on 16 vCPUs (AMD EPYC)."]}}